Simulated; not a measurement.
{"formula": "Sc2PaMoO8", "space_group": "Cmmm", "property": "altermagnetism and spin splitting", "method": {"name": "r²SCAN", "program": "dft", "known_error": "Its classing of a given order agreed with a second analysis for all 137 antiferromagnets in our tests, so it is as sure as the calculated order and structure."}, "notes": ["The values leave out spin–orbit coupling.", "The remaining notes are on the crystal's structure and ground state.", "Few compounds of Pa have been made, so a missing competing phase is likelier than usual.", "r²SCAN can choose the wrong magnetic order, or give one to a crystal that really has none."], "caution": "The crystal's structure or ground state is in some doubt; see the notes after the results.", "structure": {"cell": {"a": 6.746, "b": 6.849, "c": 6.552}, "sites": [["Sc", "4k", 0, 0, 0.2562], ["Pa", "2b", 0.5, 0, 0], ["Mo", "2c", 0.5, 0, 0.5], ["O", "4g", 0.1882, 0, 0], ["O", "4h", 0.2177, 0, 0.5], ["O", "8n", 0, 0.3048, 0.2695]], "relaxed_in": "r²SCAN", "starting_structure": "a calculated one from the Alexandria database"}, "values": {"is_altermagnet": false, "largest_spin_moment_within_a_sphere_μB": 0.47}, "ground_state": {"method": "r²SCAN", "program": "dft", "energy_above_hull_meV_per_atom": 72, "magnetic_order": "antiferromagnetic"}, "notes_on_the_results": {"notes": ["In the calculated order, spins are opposed in half of the Mo–Mo pairs at 4.81 Å and in none at 6.55 Å. The real crystal's pattern can be another.", "It isn't an altermagnet, since a translation takes one spin's atoms to the other's, which makes the two spins' bands the same at every k-point. None of the orders that were searched is one.", "The remaining notes are on the crystal's structure and ground state.", "Without a U, the gap in r²SCAN of a compound with moments on an open d shell can be several times too narrow."]}}